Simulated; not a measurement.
{"formula": "Hf3Cu4Si4", "space_group": "Immm", "property": "orbital make-up of the electronic states", "method": {"name": "r²SCAN, with Löwdin's projections of the states", "program": "our DFT code", "known_error": "In our tests on 61 crystals, our DFT code and VASP agreed within 0.05 eV on a centre and 1 point on a share nine times in ten, but another choice of orbitals often changes a share by 10 to 60% of itself, and typically moves a centre by 0.1 eV, or by 0.3 for an early metal's d and 0.7 for a metal's p."}, "notes": ["Our DFT code projects the states on free atoms' orbitals, made orthogonal by Löwdin's method, and our own script averages over energy, so counts and shares are approximate.", "A shell's centre is the mean energy of the middle 80% of its filled states, over all its element's atoms, and its marks are the means around their 10% and 90% points. Its count includes its share of the bonds, so a formally empty shell has one too.", "Energies are from the Fermi level, and states are counted down to −12 eV, or −17 for Hf 5d and Si 3p. A shell may have gaps between its marks, so its centre is a mean and needn't be a level. Weight in a distant band can pull a mark far out, and the centre too.", "Densities of states are of both spins, and are converged to about 5%, except beside narrow peaks and in dips. Those at the Fermi level are averaged over about 0.1 eV, so beside a steep edge they take in its tail.", "The rest of the states lies in shells that aren't named, such as most elements' outer s, or in no orbital, as between the atoms. Most metals' empty p shells aren't projected on, so their neighbours' counts and shares take in part of that weight.", "These states are calculated without spin–orbit coupling, which would split Hf 5d."], "values": {"filled_shells": {"Hf 5d": {"electrons_per_atom": 3.3, "centre_eV": -3.18, "lower_mark_eV": -8.0, "upper_mark_eV": -0.5}, "Cu 3d": {"electrons_per_atom": 9.7, "centre_eV": -4.43, "lower_mark_eV": -5.6, "upper_mark_eV": -3.0}, "Si 3p": {"electrons_per_atom": 3.2, "centre_eV": -4.28, "lower_mark_eV": -7.4, "upper_mark_eV": -1.6}}, "states_at_the_fermi_level_per_eV_per_atom": 0.4, "mean_states_per_eV_per_atom_in_ranges_from_the_fermi_level": {"−1.5 to 0 eV": 0.27, "−0.3 to 0 eV": 0.35, "0 to 0.3 eV": 0.42, "0 to 1.5 eV": 0.37}, "shares_at_the_fermi_level_percent": {"Hf 5d": 66, "Si 3p": 12, "Cu 3d": 9, "the rest": 13}, "states_at_the_fermi_level_per_eV_per_atom_of_its_element": {"Hf 5d": 0.96, "Cu 3d": 0.097, "Si 3p": 0.13}}, "structure": {"cell": {"a": 3.896, "b": 6.33, "c": 12.944}, "sites": [["Hf", "2a", 0, 0, 0], ["Hf", "4j", 0.5, 0, 0.3758], ["Cu", "8l", 0, 0.3069, 0.3297], ["Si", "4h", 0, 0.1919, 0.5], ["Si", "4i", 0, 0, 0.2155]], "relaxed_in": "r²SCAN", "starting_structure": "a calculated one from the Materials Project"}, "ground_state": {"method": "r²SCAN", "program": "our DFT code", "energy_above_hull_meV_per_atom": 2, "magnetic_order": "none"}, "notes_on_the_results": {"notes": ["Within 1.5 eV of the Fermi level the density of states, per eV and atom and averaged over about 0.1 eV, is highest (0.44) at +0.10 eV. Within 1.5 eV of the Fermi level it is lowest (0.17) at −0.95 eV."]}, "run_times": {"this_property": ["Our DFT code, r²SCAN single point with density of states (11 atoms, 10×10×10 k-mesh, 18×18×18 k-mesh for the density of states): 61 s on 16 vCPUs (AMD EPYC)."]}}